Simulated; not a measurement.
{"formula": "SrCa2(TeO3)3", "space_group": "P2_1", "property": "electronic permittivity and Born charges", "method": {"name": "HSE06 perturbation theory, with the ions held, on the structure from r²SCAN", "program": "dft", "known_error": "In our tests of HSE06 on 19 crystals without moments, the electronic permittivity was typically 2% from the measured one, and at worst 35% too low."}, "notes": ["The indices and the reflectance, at normal incidence, hold well below the gap and above the vibrations, and the polarisability is by Clausius and Mossotti's relation. A single permittivity is a mean over directions, and the single index and the reflectance follow from the mean electronic permittivity. The principal indices are listed lowest first, and the birefringence is their spread.", "Tensors have x along a and y in the plane of a and b, and a Born tensor is that of the atom at its site's listed position, with a row for each direction of the field. An element's sites are numbered in the structure's order.", "The structure's stability wasn't tested in HSE06.", "The values leave out spin–orbit coupling.", "The remaining notes are on the crystal's structure and ground state.", "The gap in r²SCAN is typically 20 to 30% too narrow, by our tests."], "values": {"electronic_permittivity": 3.09, "refractive_index": 1.76, "principal_refractive_indices": [1.72, 1.768, 1.784], "birefringence": 0.064, "reflectance_below_the_gap": 0.075, "electronic_polarisability_Å3_per_formula_unit": 26.1, "electronic_permittivity_tensor": [[2.99, 0, -0.06], [0, 3.18, 0], [-0.06, 0, 3.09]], "born_charges_e": [{"site": "Sr", "mean": 2.41, "tensor": [[2.38, 0.07, -0.04], [-0.02, 2.36, -0.06], [0.46, -0.16, 2.48]]}, {"site": "Ca1", "mean": 2.59, "tensor": [[2.68, 0.15, 0.05], [-0.06, 2.59, 0.17], [-0.19, 0.08, 2.49]]}, {"site": "Ca2", "mean": 2.58, "tensor": [[2.31, -0.16, -0.12], [0.03, 2.92, 0.07], [-0.21, -0.23, 2.51]]}, {"site": "Te1", "mean": 2.89, "tensor": [[2.24, 0.03, -0.62], [0.17, 3.47, 0.45], [-0.39, 0.77, 2.94]]}, {"site": "Te2", "mean": 2.49, "tensor": [[2.26, -0.04, -0.56], [-0.1, 2.57, 0.1], [-0.78, -0.12, 2.65]]}, {"site": "Te3", "mean": 2.8, "tensor": [[2.43, -0.25, 0.46], [-0.16, 2.89, -0.31], [0.34, -0.32, 3.07]]}, {"site": "O1", "mean": -1.73, "tensor": [[-2.25, -0.23, 0.37], [-0.4, -1.51, -0.01], [0.62, -0.03, -1.43]]}, {"site": "O2", "mean": -1.72, "tensor": [[-1.76, 0.48, -0.05], [1.09, -2.08, 0.1], [0.28, -0.09, -1.34]]}, {"site": "O3", "mean": -1.68, "tensor": [[-1.84, -0.47, 0.11], [-0.64, -1.84, -0.14], [-0.18, -0.25, -1.36]]}, {"site": "O4", "mean": -1.76, "tensor": [[-1.26, -0.07, 0.18], [0.23, -2.11, 0.65], [-0.19, 0.26, -1.91]]}, {"site": "O5", "mean": -1.73, "tensor": [[-1.66, -0.4, -0.05], [-0.88, -1.96, 0.17], [0.42, 0.5, -1.58]]}, {"site": "O6", "mean": -1.83, "tensor": [[-1.25, 0.35, 0.41], [-0.03, -2.24, -0.92], [-0.02, -0.6, -1.98]]}, {"site": "O7", "mean": -1.8, "tensor": [[-1.56, 0.45, 0.22], [0.75, -2.37, -0.41], [0.11, -0.13, -1.46]]}, {"site": "O8", "mean": -1.78, "tensor": [[-1.16, 0.19, 0.49], [0.16, -1.39, -0.45], [-0.05, -0.48, -2.78]]}, {"site": "O9", "mean": -1.72, "tensor": [[-1.57, 0.15, -0.84], [-0.03, -1.31, 0.36], [-0.23, 0.28, -2.29]]}]}, "structure": {"cell": {"a": 8.726, "b": 5.718, "c": 11.349, "beta": 109.95}, "sites": [["Sr", "2a", 0.0057, 0, 0.1392], ["Ca", "2a", 0.0205, 0.9427, 0.6155], ["Ca", "2a", 0.302, 0.9937, 0.9482], ["Te", "2a", 0.2585, 0.4967, 0.1712], ["Te", "2a", 0.3072, 0.9174, 0.4798], ["Te", "2a", 0.3325, 0.4389, 0.7534], ["O", "2a", 0.0773, 0.4323, 0.2172], ["O", "2a", 0.1598, 0.1483, 0.4845], ["O", "2a", 0.1629, 0.2394, 0.7538], ["O", "2a", 0.1714, 0.7312, 0.0522], ["O", "2a", 0.1819, 0.6822, 0.5158], ["O", "2a", 0.2038, 0.2553, 0.0514], ["O", "2a", 0.2358, 0.7094, 0.7911], ["O", "2a", 0.2655, 0.8826, 0.3095], ["O", "2a", 0.4633, 0.3389, 0.9137]], "relaxed_in": "r²SCAN", "starting_structure": "a calculated one from the Materials Project"}, "ground_state": {"method": "r²SCAN", "program": "dft", "energy_above_hull_meV_per_atom": 6, "magnetic_order": "none"}, "run_times": {"this_property": ["HSE06 single point (30 atoms, 9 k-points): 66 s on 16 vCPUs (Intel Xeon).", "HSE06 DFPT permittivity and Born charges with their ground state (30 atoms, 9 k-points, further k-points of its own for the field's response): 3.6 min on 32 vCPUs (Intel Xeon).", "Together these used 2.2 vCPU-hours."]}}